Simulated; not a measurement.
{"formula": "Pr3Au6Sn5", "space_group": "Pmmn", "property": "orbital make-up of the electronic states", "method": {"name": "r²SCAN, with Löwdin's projections of the states", "program": "our DFT code", "known_error": "In our tests on 61 crystals, our DFT code and VASP agreed within 0.05 eV on a centre and 1 point on a share nine times in ten, but another choice of orbitals often changes a share by 10 to 60% of itself, and typically moves a centre by 0.1 eV, or by 0.3 for an early metal's d and 0.7 for a metal's p."}, "notes": ["Our DFT code projects the states on free atoms' orbitals, made orthogonal by Löwdin's method, and our own script averages over energy, so counts and shares are approximate.", "A shell's centre is the mean energy of the middle 80% of its filled states, over all its element's atoms, and its marks are the means around their 10% and 90% points. Its count includes its share of the bonds, so a formally empty shell has one too.", "Energies are from the Fermi level, and states are counted down to −12 eV, or −17 for Pr 5d, Sn 5s and Sn 5p. A shell may have gaps between its marks, so its centre is a mean and needn't be a level. Weight in a distant band can pull a mark far out, and the centre too.", "Densities of states are of both spins, and are converged to about 5%, except beside narrow peaks and in dips. Those at the Fermi level are averaged over about 0.1 eV, so beside a steep edge they take in its tail.", "The rest of the states lies in shells that aren't named, such as most elements' outer s, or in no orbital, as between the atoms. Most metals' empty p shells aren't projected on, so their neighbours' counts and shares take in part of that weight.", "The d shell of Pr is wide enough to take in part of the neighbours' states, so its weight in the filled states and at the Fermi level can be too high.", "These states are calculated without spin–orbit coupling, which would split Au 5d and Sn 5p.", "The remaining notes are on the crystal's structure and ground state.", "Pr is calculated as trivalent, with its 4f electrons held in the core, so their moment and levels are left out. Its PAW file is pslibrary's, regenerated with an added f projector that was set by agreement with VASP.", "The ground state's values with spin–orbit coupling are our DFT code's without it, plus the changes that VASP finds in r²SCAN, since our DFT code can't add it with our PAW files that hold 4f electrons in the core."], "values": {"filled_shells": {"Pr 5d": {"electrons_per_atom": 2.3, "centre_eV": -2.49, "lower_mark_eV": -7.1, "upper_mark_eV": -0.4}, "Au 5d": {"electrons_per_atom": 9.6, "centre_eV": -5.0, "lower_mark_eV": -6.1, "upper_mark_eV": -3.5}, "Sn 5s": {"electrons_per_atom": 1.5, "centre_eV": -7.68, "lower_mark_eV": -9.7, "upper_mark_eV": -2.5}, "Sn 5p": {"electrons_per_atom": 2.9, "centre_eV": -3.18, "lower_mark_eV": -6.4, "upper_mark_eV": -0.7}}, "states_at_the_fermi_level_per_eV_per_atom": 0.35, "mean_states_per_eV_per_atom_in_ranges_from_the_fermi_level": {"−1.5 to 0 eV": 0.46, "−0.3 to 0 eV": 0.34, "0 to 0.3 eV": 0.34, "0 to 1.5 eV": 0.34}, "shares_at_the_fermi_level_percent": {"Pr 5d": 38, "Sn 5p": 32, "Au 5d": 10, "Sn 5s": 5, "the rest": 14}, "states_at_the_fermi_level_per_eV_per_atom_of_its_element": {"Pr 5d": 0.63, "Au 5d": 0.083, "Sn 5s": 0.054, "Sn 5p": 0.32}}, "structure": {"origin_choice": 2, "cell": {"a": 4.575, "b": 13.609, "c": 10.475}, "sites": [["Pr", "2a", 0.25, 0.25, 0.2441], ["Pr", "4e", 0.25, 0.5691, 0.2456], ["Au", "2b", 0.25, 0.75, 0.0358], ["Au", "2b", 0.25, 0.75, 0.4522], ["Au", "4e", 0.25, 0.1033, 0.979], ["Au", "4e", 0.25, 0.5831, 0.6217], ["Sn", "2a", 0.25, 0.25, 0.7825], ["Sn", "4e", 0.25, 0.1116, 0.5225], ["Sn", "4e", 0.25, 0.5869, 0.8767]], "relaxed_in": "r²SCAN", "starting_structure": "a calculated one from the Materials Project"}, "ground_state": {"method": "r²SCAN", "program": "our DFT code", "energy_above_hull_meV_per_atom": 0, "magnetic_order_without_4f_moments": "none"}, "notes_on_the_results": {"notes": ["Within 1.5 eV of the Fermi level the density of states, per eV and atom and averaged over about 0.1 eV, is highest (0.57) at −0.90 eV. Within 1.5 eV of the Fermi level it is lowest (0.31) at +0.45 eV."]}, "run_times": {"this_property": ["Our DFT code, r²SCAN single point with density of states (28 atoms, 96 k-points, 490-point k-mesh for the density of states): 6.6 min on 16 vCPUs (Intel Xeon)."]}}